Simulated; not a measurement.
{"formula": "La5B2N6", "space_group": "C2/m", "property": "vacancy", "of": {"defect": "B vacancy", "charge": 0}, "method": {"name": "r²SCAN supercell, relaxed in a fixed cell", "program": "dft", "known_error": "In 25 pure metals the vacancy's energy was 0.3 eV from the measured one on average and up to 1.1 eV off; no alloy or metallic compound was checked, and of magnetic compounds only two oxides, whose O vacancies were 0.3 and 0.9 eV too high."}, "notes": ["It is in a supercell of 78 atoms that repeats every 11.0 Å.", "Its cell was run without spin, so no moment was looked for.", "In the compound the chemical potential of B is at most its element's, and wherever it is lower, the vacancy costs less by as much."], "structure": {"cell": {"a": 12.561, "b": 3.699, "c": 9.051, "beta": 105.55}, "sites": [["La", "2a", 0, 0, 0], ["La", "4i", 0.3083, 0, 0.1816], ["La", "4i", 0.3751, 0, 0.6257], ["B", "4i", 0.0546, 0, 0.5888], ["N", "4i", 0.0258, 0, 0.7363], ["N", "4i", 0.1707, 0, 0.5824], ["N", "4i", 0.3438, 0, 0.922]], "relaxed_in": "r²SCAN", "starting_structure": "a measured one from the Crystallography Open Database"}, "values": {"formation_energy_with_its_atom_put_in_its_element_eV": 3.26, "the_same_with_no_atom_moved_eV": 5.45, "element_as": "α-rhombohedral B (space group R-3m)", "change_of_net_moment_muB": null}, "ground_state": {"method": "r²SCAN", "program": "dft", "energy_above_hull_meV_per_atom": 0, "magnetic_order": "none"}, "notes_on_the_results": {"notes": ["Relaxing moves the nearest atoms: 2 N by 0.26 Å outwards on average. The only distance that shortens by 0.4 Å or more, to under 3.6 Å, is B–N, from 4.05 to 3.59 Å.", "A learned potential (PET-OMat) gave DFT its first guess. It also pushed the atoms around this vacancy to look for other minima, and the lowest that it reached in that way led DFT to a higher form. From the undistorted crystal, DFT reached the same energy. Also relaxed: the same site from a pushed guess, 0.04 eV higher (its largest move is N's 1.53 Å and its shortest new contact is N–N at 1.45 Å)."]}, "run_times": {"this_property": ["The learned potential PET-OMat, relaxations of a supercell with a vacancy (77 atoms, 1 defect position): 44 s on 16 vCPUs (Intel Xeon).", "r²SCAN relaxation in a fixed cell, 4 runs (16 k-points): from 58 s (77 atoms, 6 steps) to 72 s (77 atoms, 8 steps) on 16 vCPUs (AMD EPYC), summing to 4.4 min.", "r²SCAN single point, 4 runs: from 47 s (77 atoms, 16 k-points) to 3.6 min (77 atoms, 135 k-points) on 16 vCPUs (AMD EPYC), summing to 8.8 min.", "r²SCAN single point (13 atoms, 96 k-points): 10 s on 4 vCPUs (AMD EPYC).", "Together these used 3.7 vCPU-hours.", "Its runs, timed or not, include those on the perfect crystal, but not any shared ones behind its element's energy."]}}